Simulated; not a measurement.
{"formula": "Hg6Si2O7", "space_group": "C2/m", "property": "band gap under pressure", "method": {"name": "r²SCAN, from cells of slightly less and more volume with the shape and atoms relaxed, at 0 K", "program": "dft", "known_error": "In our tests of r²SCAN on nine mostly stiff crystals without moments, the gap's dE/d ln V was on average 1.0 eV from the measured one and its dE/dP 7 meV per GPa, though a soft crystal's error per GPa can be many times that."}, "notes": ["The slopes leave out spin–orbit coupling, which can change them.", "The remaining notes are on the crystal's structure and ground state.", "The gap in r²SCAN is typically 20 to 30% too narrow, by our tests."], "structure": {"cell": {"a": 11.818, "b": 7.634, "c": 6.1, "beta": 111.57}, "sites": [["Hg", "4i", 0.3853, 0, 0.9528], ["Hg", "8j", 0.116, 0.26, 0.5831], ["Si", "4i", 0.1474, 0, 0.1031], ["O", "2a", 0, 0, 0], ["O", "4i", 0.1944, 0, 0.8805], ["O", "8j", 0.1937, 0.1766, 0.262]], "relaxed_in": "r²SCAN", "starting_structure": "a measured one from the Crystallography Open Database"}, "values": {"gap_slope_with_pressure_meV_per_GPa": -93.4, "gap_slope_with_log_volume_eV": 4.32, "least_direct_gap_slope_with_log_volume_eV": 3.21, "hydrostatic_bulk_modulus_GPa": 46.2}, "ground_state": {"method": "r²SCAN", "program": "dft", "energy_above_hull_meV_per_atom": 0, "band_gap_eV": 1.83, "band_gap_with_spin_orbit_eV": 1.84, "magnetic_order": "none"}, "notes_on_the_results": {"notes": ["With 2% less and more volume (steps of 0.02 in ln V), and the shape and atoms relaxed, the pressure changes by +0.99 and −0.86 GPa, which is a bulk modulus of 46.2 GPa. Each 1% of volume changes a by 0.05%, b by 0.52% and c by 0.54%, and the angles too.", "The r²SCAN gap changes by −90 meV when squeezed and by +83 meV when stretched, so dE/d ln V is 4.32 eV and dE/dP is −93.4 meV per GPa.", "The least direct gap changes by −68 meV when squeezed and by +61 meV when stretched, so its dE/d ln V is 3.21 eV and its dE/dP is −69.5 meV per GPa."]}, "run_times": {"this_property": ["r²SCAN relaxation in a fixed cell, 7 runs (15 atoms, 150 k-points): from 10 s (1 step) to 24 s (6 steps) on 16 vCPUs (AMD EPYC), summing to 2.2 min.", "r²SCAN single point with band energies, 3 runs (15 atoms, 36 k-points, bands at 62 k-points): 8 s each on 16 vCPUs (AMD EPYC), summing to 24 s.", "Together these used 41 vCPU-minutes."]}}